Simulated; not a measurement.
{"reaction": "AlH2I → AlHI + H", "what": "Loss of H from dihydridoiodoaluminium as a radical, in the gas", "about": "Each species is calculated as one uncharged molecule in vacuum, in its lowest form found, whatever its form in a real solid, liquid or vapour. Molecules are chosen to fill series, and some have never been made.", "series": ["Loss of H from MH2I as a radical, in the gas", "Loss of X from AlIX2 as a radical, in the gas", "Loss of H from AlH2Z as a radical, in the gas", "Loss of H from AlHₙI₃₋ₙ as a radical, in the gas"], "method": {"program": "The DFT code, in Gaussian basis sets, with all electrons and scalar relativity (X2C).", "structures": "Shapes, conformers and spins were searched with the learned potential OrbMol-v2. The lowest few of each spin were then relaxed in PBE0-D3(BJ), which also gave the harmonic vibrations. That used x2c-TZVPPall on C and H, and the energies' basis on other atoms.", "energies": "Single points on those structures, each with a search for lower electronic states, in x2c-TZVPPall (quadruple zeta from K on) with added diffuse functions, and with no counterpoise correction. Open shells are unrestricted, and so is a singlet where that lowers it. Each species has the spin that is lowest in ωB97M-V, which is the main method. ωB97M(2) is a double hybrid.", "CCSD(T)": "On restricted Hartree–Fock orbitals, in x2c-TZVPPall, plus MP2's change on going to x2c-QZVPPall with added diffuse functions. Hf to Hg instead have cc-pwCVTZ-PP and cc-pwCVQZ-PP, with core potentials. The valence is correlated, with any shells just under it, and the rest is frozen. It isn't extrapolated to a complete basis.", "thermal_terms": "An ideal gas at 1 bar, of rigid rotors with PBE0-D3(BJ)'s unscaled harmonic vibrations. The entropy of modes under about 100 cm⁻¹ is damped by Grimme's formula. Only one conformer counts, so entropies and free energies of floppy molecules are rough. All the methods share these terms, and the spin–orbit shift.", "charges_and_bond_orders": "Intrinsic charges and spin populations come from the DFT code's own form of intrinsic atomic orbitals, and bond orders are Wiberg–Mayer indices in similar orbitals.", "spin_orbit_coupling": "Its shift is that of self-consistent two-component PBE0, in a triple-zeta basis with spin–orbit core potentials on heavy atoms. A light degenerate radical has its first-order lowering instead, and a free F, Cl or Br atom has its hydride's shift plus that lowering (an atom's from the DFT code's built-in PBE atom)."}, "check_against_measurements": "This reaction counts as unchecked, as the check had too few cases like it. On 36 measured main-group bond enthalpies (nearly all to H, halogens or alkyls, and none of them to Ga or In), ωB97M-V is off by a mean of 10 kJ/mol (3.1%), and passes the marks that were set beforehand.", "check_of_the_search": "Of 139 random reactions that were searched again, with 2.5 times the effort and other random starts, 0 of 263 species and 2 of 32 saddles came out over 4 kJ/mol lower. The largest fall in a barrier was 41 kJ/mol (13%). The reaction enthalpies moved by a mean of 0.1 kJ/mol (0.04%). That leaves out 1 whose repeat hadn't ended.", "products_less_reactants": {"enthalpy_at_298_K_kJ_per_mol": {"ωB97M-V": 349.2, "PBE0-D3(BJ)": 323.6, "r²SCAN-D4": 326.8, "ωB97M(2)": 346.5, "CCSD(T)": 346.2}, "agreement": "The 5 values agree on its sign. They span 26 kJ/mol, or 7% of ωB97M-V's.", "its_parts_kJ_per_mol": {"ωB97M-V electronic energy": 364.5, "spin–orbit shift": -0.4, "PBE0-D3(BJ) zero-point energy": -20.3, "heating to 298 K": 5.4}, "PBE0-D3(BJ)_entropy_at_298_K_J_per_mol_K": 120, "ωB97M-V_Gibbs_energy_at_1_bar_kJ_per_mol": {"298 K": 314, "500 K": 289, "700 K": 264}, "D3(BJ)_dispersion's_part_of_PBE0's_value_kJ_per_mol": 0.6}, "the_broken_bond_in_PBE0-D3(BJ)": {"ligand": "H", "distances_Å": {"Al–H": 1.575}, "bond_order": 0.9, "relaxed_force_constant_N_per_m": 219, "ligand's_intrinsic_charge_e": -0.22, "ligand's_Bader_charge_e": -0.72, "electronic_energy_to_part_the_unrelaxed_fragments_kJ_per_mol": 338, "their_relaxation_afterwards_kJ_per_mol": {"the rest": -1, "the ligand": 0}}, "ceilings_on_the_rate": {"method": "A rough ceiling, as no path was searched: the equilibrium constant, times the rate at which the two products would rejoin if every collision of hard spheres 5 Å across did so, and at most kT/h. A barrier to rejoining, a change of spin or the need to line up makes the real rate lower, perhaps by powers of ten. It's the forward rate alone, in the high-pressure limit, so a small molecule at a reactor's pressure can be far slower, and a surface far faster. The rates aren't checked against measurements, and an error of 10 kJ/mol changes one 8-fold at 300 °C. The methods share their entropies, whose error can be tenfold too, and isn't in the spread.", "200 °C": {"log10_of_the_rate_per_s": {"ωB97M-V": -21.7, "PBE0-D3(BJ)": -18.8, "r²SCAN-D4": -19.2, "ωB97M(2)": -21.4, "CCSD(T)": -21.3}, "spread_across_methods_in_powers_of_ten": 2.8, "in_ωB97M-V": {"set_by": "the products' parting", "ΔH_kJ_per_mol": 351, "log10_of_the_prefactor_of_exp(−ΔH/RT)_per_s": 17.1}}, "300 °C": {"log10_of_the_rate_per_s": {"ωB97M-V": -14.9, "PBE0-D3(BJ)": -12.6, "r²SCAN-D4": -12.9, "ωB97M(2)": -14.7, "CCSD(T)": -14.7}, "spread_across_methods_in_powers_of_ten": 2.3, "in_ωB97M-V": {"set_by": "the products' parting", "ΔH_kJ_per_mol": 352, "log10_of_the_prefactor_of_exp(−ΔH/RT)_per_s": 17.1}}, "400 °C": {"log10_of_the_rate_per_s": {"ωB97M-V": -10.2, "PBE0-D3(BJ)": -8.2, "r²SCAN-D4": -8.5, "ωB97M(2)": -10.0, "CCSD(T)": -10.0}, "spread_across_methods_in_powers_of_ten": 2.0, "in_ωB97M-V": {"set_by": "the products' parting", "ΔH_kJ_per_mol": 352, "log10_of_the_prefactor_of_exp(−ΔH/RT)_per_s": 17.1}}}, "species": [{"species": "AlH2I", "name": "dihydridoiodoaluminium", "formula": "H2AlI", "spin": "singlet", "starts_relaxed": {"by the learned potential": 16, "by DFT, until clearly higher": 3}, "in_PBE0-D3(BJ)": {"bonds_to_the_centre": [{"ligand": "H", "count": 2, "distances_Å": {"Al–H": 1.575}, "bond_order": 0.9, "relaxed_force_constant_N_per_m": 219, "ligand's_intrinsic_charge_e": -0.22}, {"ligand": "I", "count": 1, "distances_Å": {"Al–I": 2.473}, "bond_order": 1.15, "relaxed_force_constant_N_per_m": 170, "ligand's_intrinsic_charge_e": -0.21}], "angles_degrees": {"H–Al–H": [125], "H–Al–I": [118]}, "centre's_charge_e": {"intrinsic": 0.65, "Bader": 2.2}, "dipole_moment_D": 1.02, "highest_filled_level_eV": -7.69, "orbital_gap_eV": 5.8, "zero_point_energy_kJ_per_mol": 36.2, "entropy_at_298_K_J_per_mol_K": 273, "strongest_harmonic_infrared_bands_[cm⁻¹,km/mol]": [[352, 35], [574, 148], [760, 349], [1946, 117], [1966, 181]], "atoms_Å": "Al 0.000 0.000 0.000; H 0.406 -1.007 -1.140; H -0.038 1.566 -0.163; I -0.622 -0.942 2.200"}}, {"species": "AlHI", "name": "hydridoiodoaluminium", "formula": "HAlI", "spin": "doublet", "⟨S²⟩_in_ωB97M-V": 0.752, "starts_relaxed": {"by the learned potential": 8, "by DFT, until clearly higher": 3}, "in_PBE0-D3(BJ)": {"bonds_to_the_centre": [{"ligand": "H", "count": 1, "distances_Å": {"Al–H": 1.602}, "bond_order": 0.91, "relaxed_force_constant_N_per_m": 188, "ligand's_intrinsic_charge_e": -0.2}, {"ligand": "I", "count": 1, "distances_Å": {"Al–I": 2.496}, "bond_order": 1.2, "relaxed_force_constant_N_per_m": 153, "ligand's_intrinsic_charge_e": -0.2}], "angles_degrees": {"H–Al–I": [116]}, "centre's_charge_e": {"intrinsic": 0.4, "Bader": 1.43}, "centre's_intrinsic_spin_population": 0.79, "dipole_moment_D": 1.37, "highest_filled_level_eV": -6.01, "orbital_gap_eV": 3.18, "zero_point_energy_kJ_per_mol": 15.9, "entropy_at_298_K_J_per_mol_K": 278, "strongest_harmonic_infrared_bands_[cm⁻¹,km/mol]": [[336, 40], [518, 85], [1812, 167]], "atoms_Å": "Al 0.000 0.000 0.000; H -1.497 -0.419 0.387; I 1.219 -1.566 -1.513"}}, {"species": "H", "name": "hydrogen atom", "formula": "H", "smiles": "[H]", "spin": "doublet", "⟨S²⟩_in_ωB97M-V": 0.75}], "run_times": ["search over shapes, conformers and spins, with the learned potential OrbMol-v2, 2 runs (3 to 4 atoms): 12 to 14 s each on 4 vCPUs (AMD EPYC, Intel Xeon).", "PBE0-D3(BJ) relaxations and vibrations, in the DFT code, 3 runs (1 to 4 atoms): 4 to 96 s each on 4 vCPUs (AMD EPYC, Intel Xeon).", "single points in four functionals, with PBE0's charges and bond orders, in the DFT code, 3 runs (1 to 4 atoms): 7 to 39 s each on 4 vCPUs (AMD EPYC, Intel Xeon).", "PBE0 single points without and with spin–orbit coupling, in the DFT code, 3 runs (1 to 4 atoms): 3 to 18 s each on 4 vCPUs (AMD EPYC).", "CCSD(T) in a triple-zeta basis, and MP2 in a quadruple-zeta one, in the DFT code, 3 runs (1 to 4 atoms): 2 to 24 s each on 4 vCPUs (AMD EPYC).", "PBE0-D3(BJ) single points of the two unrelaxed fragments, in the DFT code (3 atoms): 6 s on 4 vCPUs (AMD EPYC)."]}